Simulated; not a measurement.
{"formula": "Ta2Nb2Mn", "space_group": "I4/mmm", "property": "Bader charges", "method": {"name": "r²SCAN, with Bader's analysis of the density", "program": "our DFT code", "known_error": "In our tests on over 100 crystals, our DFT code's and VASP's mean charges of an element differed by 0.01 e in the median, and by about 0.3 e at most, in perchlorates, where our DFT code's match a calculation with all the electrons."}, "notes": ["A Bader charge is not an oxidation state: in a salt it's usually smaller, and in an alloy it also counts how the atoms share the space.", "Our own script averages the atoms' charges, and gives any maximum of the density on a bond between two like atoms of a non-metal or metalloid to those atoms.", "Electrons between the atoms, as in an electride, count as an atom's unless the density has a maximum there.", "The values leave out spin–orbit coupling."], "structure": {"cell": {"a": 3.167, "c": 16.381}, "sites": [["Ta", "4e", 0, 0, 0.409], ["Nb", "4e", 0, 0, 0.1992], ["Mn", "2a", 0, 0, 0]], "relaxed_in": "r²SCAN", "starting_structure": "a calculated one from the Alexandria database"}, "values": {"mean_charges_e": {"Ta": 0.31, "Nb": 0.04, "Mn": -0.7}, "mean_basin_volumes_Å3": {"Ta": 16.9, "Nb": 16.8, "Mn": 14.7}}, "ground_state": {"method": "r²SCAN", "program": "our DFT code", "energy_above_hull_meV_per_atom": 55, "magnetic_order": "none"}, "run_times": {"this_property": ["Our DFT code, r²SCAN single point with Bader charges (5 atoms, 1,024 k-points): 19 s on 4 vCPUs (AMD EPYC)."]}}